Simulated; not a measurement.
{"formula": "BaVO2(PO4)", "space_group": "P2_1/c", "property": "surface energy and band edges", "of": {"face": "(1 0 -2)", "termination": "O, with O at 0.83 Å beneath it as cut"}, "method": {"name": "r²SCAN on a slab, with HSE06 for the band edges that are marked so", "program": "dft", "known_error": "In our tests on ten faces, ionisation energies were on average 0.4 eV off in HSE06 and 0.8 in r²SCAN, and up to 1.1 and 1.7 too low (MgO), and seven faces' affinities 0.3 and 0.4 eV off on average, and up to 0.9 and 1.2; the surface energy is untested."}, "notes": ["The band edges are the crystal's own, and leave out the face's states in the gap.", "The cut isn't flat, but goes round some atoms.", "The cut breaks 5.6 Ba–O (2.71 to 2.88 Å), 2.8 P–O (1.57 Å) and 2.8 V–O (2.18 Å) bonds per nm², for the two new faces together.", "The slab is bare and stoichiometric. A learned potential (PET-OMat) chose its cut and starting positions, from which r²SCAN relaxed it, with its middle held. A reconstruction may have been missed.", "The remaining notes are on the crystal's structure and ground state.", "In our tests on thirteen oxides of pentavalent V, the gap in r²SCAN was from 13% narrower than the measured one to 30% wider, and more often wider."], "caution": "Some of these results are doubtful; see the notes after them.", "values": {"surface_energy_J_per_m2": 0.46, "ionisation_energy_eV": 7.21, "electron_affinity_eV": 4.41, "ionisation_energy_hse06_eV": 8.0, "electron_affinity_hse06_eV": 3.9, "gap_at_face_eV": 2.55, "filled_surface_states_above_valence_top_eV": 0.15, "empty_surface_states_below_conduction_bottom_eV": 0.1, "tensile_surface_stress_averaged_over_directions_N_per_m": 1.2, "outer_atoms_move_out_from_slab_middle_A": {"O": -0.03}}, "structure": {"cell": {"a": 5.704, "b": 10.027, "c": 8.69, "beta": 91.11}, "sites": [["Ba", "4e", 0.1497, 0.1903, 0.0865], ["V", "4e", 0.3442, 0.5875, 0.0849], ["P", "4e", 0.3474, 0.6163, 0.7201], ["O", "4e", 0.0975, 0.6296, 0.1601], ["O", "4e", 0.1289, 0.5859, 0.6255], ["O", "4e", 0.2845, 0.6689, 0.884], ["O", "4e", 0.311, 0.0675, 0.516], ["O", "4e", 0.4862, 0.0181, 0.2339], ["O", "4e", 0.4936, 0.2238, 0.8515]], "relaxed_in": "r²SCAN", "starting_structure": "a measured one from the Crystallography Open Database", "slab": {"atoms": 180, "thickness_A": 17.4, "surface_cell": {"a": 10.03, "b": 14.21, "gamma": 90.0}}}, "ground_state": {"method": "r²SCAN", "program": "dft", "energy_above_hull_meV_per_atom": 0, "magnetic_order": "none"}, "notes_on_the_results": {"notes": ["Relaxing forms new P–O bonds of 1.60 Å in place of severed ones.", "It moves O atoms by up to 1.4 Å, so the values are of a face that has rearranged, and may no longer end as it was cut."]}, "run_times": {"this_property": ["The learned potential PET-OMat, first guess at the structure, which DFT may not use (36 atoms): 9 s on 4 vCPUs (Intel Xeon).", "The learned potential PET-OMat, screening and relaxations of candidate slabs, 4 runs: from 89 s (at most 128 atoms, 1 face) to 10 min (at most 128 atoms, 13 faces) on 16 vCPUs (Intel Xeon), summing to 20 min.", "r²SCAN relaxation in a fixed cell, 6 runs (cell with vacuum): from 27 s (72 atoms, 6 k-points, 7 steps) to 3.4 min (180 atoms, 4 k-points, 12 steps) on 16 vCPUs (AMD EPYC), summing to 7.5 min.", "r²SCAN single point, 10 runs: from 7 s (36 atoms, 36 k-points) to 59 s (180 atoms, 4 k-points, cell with vacuum) on 16 vCPUs, summing to 5.2 min.", "r²SCAN single point, 2 runs (36 atoms): 55 s (24 k-points) and 62 s (28 k-points) on 4 vCPUs (Intel Xeon).", "r²SCAN single point with band energies, 3 runs (cell with vacuum): from 2.1 min (108 atoms, 12 k-points, bands at 29 k-points) to 3.3 min (180 atoms, 4 k-points, bands at 12 k-points) on 16 vCPUs (AMD EPYC), summing to 8.6 min.", "r²SCAN single point with band energies, 2 runs (36 atoms, bands at 1 k-point): 46 s (16 k-points) and 53 s (24 k-points) on 4 vCPUs (Intel Xeon).", "HSE06 single point with band energies (36 atoms, 24 k-points, bands at 1 k-point): 37 s on 32 vCPUs (AMD EPYC).", "HSE06 single point, 3 runs (cell with vacuum): from 89 s (72 atoms, 6 k-points) to 3.3 min (108 atoms, 2 k-points) on 16 vCPUs, summing to 6.6 min.", "Together these used 13 vCPU-hours.", "These runs were for 3 cuts of its faces together."]}}